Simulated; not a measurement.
{"formula": "Ba6SeS3Cl2", "space_group": "C2/m", "property": "band gap", "method": {"name": "HSE06, without phonons or spin–orbit coupling", "program": "dft", "known_error": "In our tests HSE06 closed several narrow gaps, of up to 0.3 eV, and an optical one of 0.75 eV. A zero can also be false where the real crystal has a lower symmetry."}, "notes": ["The calculation keeps the crystal's symmetry, so it could miss a gap that needs orbitals or charges to order, or atoms to pair."], "structure": {"cell": {"a": 7.795, "b": 13.523, "c": 7.856, "beta": 109.32}, "sites": [["Ba", "4i", 0.2421, 0, 0.7361], ["Ba", "8j", 0.247, 0.335, 0.7359], ["Se", "2a", 0, 0, 0], ["S", "2d", 0, 0.5, 0.5], ["S", "4h", 0, 0.1668, 0.5], ["Cl", "4g", 0, 0.3334, 0]], "relaxed_in": "r²SCAN+rVV10", "starting_structure": "a calculated one from the Alexandria database"}, "values": {"band_gap_eV": 0.0}, "ground_state": {"method": "r²SCAN+rVV10", "program": "dft", "energy_above_hull_meV_per_atom": 0, "band_gap_eV": 0.0, "magnetic_order": "none"}, "run_times": {"this_property": ["HSE06 single point with band energies (12 atoms, 36 k-points, bands at 6 k-points): 17 s on 16 vCPUs (AMD EPYC)."]}}